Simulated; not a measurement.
{"formula": "LaRh3In2", "space_group": "P6/mmm", "property": "relaxed structure and formation energy", "method": {"name": "r²SCAN", "program": "dft", "known_error": "On alloys and other crystals with few anions or none in our tests, it missed measured formation enthalpies by 0.05 eV per atom and volumes by 1.5% on average. Its competing phases and elements may have used one too. Put on one zero, their energies agreed within 0.13 meV per atom in nine of ten, but about one magnetic run in fifty ended in another state."}, "notes": ["A learned potential took the relaxation's first steps, and DFT finished it. No distortion of lower symmetry was looked for, except any that an order of spins or orbitals brings, so the crystal may be unstable against one.", "The hull is built from a list of measured and predicted phases of these elements, in the same method. Most of those were relaxed by a learned potential and then loosely by DFT, which in a few left the potential's cell as it was.", "In our tests the cohesive energies of 22 transition metals missed by 0.4 eV per atom on average, and a compound carries its elements' errors in proportion.", "The states at the Fermi level are averaged over about 0.1 eV.", "The formation energy is relative to double hcp La, fcc Rh and tetragonal In."], "caution": "Some of these results are doubtful; see the notes after them.", "structure": {"cell": {"a": 5.747, "c": 4.345}, "sites": [["La", "1a", 0, 0, 0], ["Rh", "3f", 0.5, 0, 0], ["In", "2d", "1/3", "2/3", 0.5]], "relaxed_in": "r²SCAN", "before_relaxation": {"source": "a guess, made by putting other elements into another crystal's structure, and relaxing or resizing it with learned potentials", "space_group": "P6/mmm", "cell": {"a": 5.74, "c": 4.353}, "sites": [["La", "1a", 0, 0, 0], ["Rh", "3f", 0.5, 0, 0], ["In", "2d", "1/3", "2/3", 0.5]]}}, "values": {"formation_energy_eV_per_atom": -0.666, "energy_above_hull_meV_per_atom": 0, "cohesive_energy_eV_per_atom": 4.84, "band_gap_eV": 0.0, "states_at_fermi_level_per_eV_per_atom": 0.59, "unenhanced_sommerfeld_coefficient_mJ_per_K2_per_mol_of_atoms": 1.38, "density_g_per_cm3": 9.05, "volume_Å3_per_atom": 20.71, "magnetic_order": "none", "dimensions_of_bonding": 3, "is_polar": false, "nearest_neighbours_Å": {"Rh–In": 2.73, "La–Rh": 2.87}, "neighbours": {"La": "6 Rh at 2.87 Å", "Rh": "4 In at 2.73 Å, 2 La at 2.87 Å and 4 Rh at 2.87 Å", "In": "6 Rh at 2.73 Å and 3 In at 3.32 Å"}, "shortest_distances_of_other_pairs_Å": {"La–In": 3.97}, "lowest_mixture_of_other_formulas": [{"formula": "La2Rh4In3", "space_group": "Cmce", "share_of_atoms": 0.5, "formation_energy_eV_per_atom": -0.739, "structure_is_from": "OQMD"}, {"formula": "RhIn", "space_group": "Pm-3m", "share_of_atoms": 0.333, "formation_energy_eV_per_atom": -0.515, "structure_is_from": "the Materials Project"}, {"formula": "LaRh2", "space_group": "Fd-3m", "share_of_atoms": 0.167, "formation_energy_eV_per_atom": -0.731, "structure_is_from": "the Materials Project"}], "energy_above_that_mixture_meV_per_atom": -3}, "notes_on_the_results": {"notes": ["Learned potentials relaxed some other structures of this formula and put them higher, and DFT didn't calculate them, so one may still be lower.", "The relaxed crystal is itself among the listed phases, one built by analogy with a form of LaRh₃Ga₂.", "No lower state came from starting with parallel or opposed spins."]}, "run_times": {"relaxation_and_ground_state": ["The learned potential PET-MAD, first guess at the structure, which DFT may not use (6 atoms): 11 s on 4 vCPUs (Intel Xeon).", "r²SCAN single point, 11 runs: from 6 s (6 atoms, 96 k-points, spin-polarised) to 38 s (12 atoms, 144 k-points, spin-polarised, light settings) on 4 vCPUs (AMD EPYC), summing to 3.2 min.", "r²SCAN relaxation (6 atoms, 441 k-points, 4 steps): 8 s on 4 vCPUs (AMD EPYC).", "r²SCAN relaxation (6 atoms, 972 k-points, 4 steps): 10 s on 16 vCPUs (AMD EPYC).", "r²SCAN single point with band energies (6 atoms, 441 k-points, bands at 166 k-points): 16 s on 4 vCPUs (AMD EPYC).", "Together these used 18 vCPU-minutes."]}}